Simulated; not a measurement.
{"material": "P2₁/m MoTe₂(001) on I4/mcm CoSn₂(100)", "family": "joints between two conductors", "design": {"substrate": "CoSn2", "film": "MoTe2 P2_1/m", "fit": 1}, "method": "One abrupt interface between two stoichiometric slabs in vacuum, at 0 K, with the film strained to the substrate. Indices are on the axes of each space group's standard setting. Each crystal was relaxed beforehand in r²SCAN+rVV10 in VASP. The learned potential PET-MAD ranked its faces and endings, and with D3 chose the arrangement, and but for magnetic metals and some other magnets set the film's thinning and inner displacements and each slab's far face, which DFT holds as they are. r²SCAN+rVV10 in our DFT code (PAW, 480 eV, dipole correction) relaxed up to 6 Å on each side of the interface, and the same atoms of each slab alone, for up to three pairs of endings. The values are those of the pair with the highest work of separation less the cost of its two cuts, which is the potential's less what the bare slabs gain in DFT.", "check_against_measurements": {"summary": "The works were compared with published values for 30 pairs. The 6 pairs of solid elements, whose values rest on estimated surface energies, were 0.27 J/m² off (root mean square), but the 24 of a metal on a carbide, nitride or boride, mostly measured as liquid drops and then raised by 28% (the median by which the solid metals' calculated surface energies exceed their liquids' measured surface tensions), were 1.3 J/m² too high on average, and their differences hardly beat predicting none (1.15 against 1.26 J/m²). The work functions of 41 faces, nearly all of elements, were 0.31 eV off, and 0.11 eV too low on average. Works between other compounds, and the distance, are unchecked. About a fifth of the library was added after this comparison: most of its magnets, ordered alloys and semimetals, every crystal of over 24 atoms, and those with Pr, Nd or a noble gas.", "properties": {"work of separation": {"bar": "missed, with an error in a change of 1.18 J/m², against a bar of 0.45 and 1.44 for predicting no change", "least_change_taken_as_resolved": "1.45 J/m²"}, "contact potential": {"bar": "missed, with an error in a change of 0.41 eV, against a bar of 0.30 and 0.82 for predicting no change", "least_change_taken_as_resolved": "0.45 eV"}}}, "warnings": ["Nothing tests how far the two crystals would react in time, or whether this interface could be grown. Other faces, endings or oxygen contents can give very different values."], "caution": "Some of these results are doubtful; see the notes after them.", "substrate": {"formula": "CoSn2", "space_group": "I4/mcm", "lattice_lengths_A": [6.29, 6.29, 5.416], "face": "(100)", "cells_in_the_ending": 1, "outer_planes_before_relaxing": "Sn₂, Co₂ at 1.0 Å, Sn₂ at 2.1 Å", "on_the_relaxed_bare_face": "each element's outermost atom lies at a depth of 0.0 Å for Sn and 1.4 Å for Co", "bare_work_function_eV": 4.43}, "film": {"formula": "MoTe2", "space_group": "P2_1/m", "lattice_lengths_A": [6.331, 3.497, 14.167], "face": "(001)", "cells_in_the_ending": 1, "outer_planes_before_relaxing": "Te, Te at 0.6 Å, Mo₂ at 2.1 Å", "on_the_relaxed_bare_face": "each element's outermost atom lies at a depth of 0.0 Å for Te and 1.9 Å for Mo", "note": "The lattice lengths are the unstrained crystal's, and the bare levels the strained film's.", "bare_work_function_eV": 4.79}, "fit": "3 cells of MoTe₂(001) on 2 of CoSn₂(100), with [100] along [010], in 68.1 Å² and 84 atoms; the film is strained by +3.2% and −0.7% in the plane and −2.1% along its normal", "values": {"work_of_separation_J_per_m2": 0.5, "shortest_distance_across_A": 2.92, "contact_potential_eV": 0.36}, "standard_errors": {"contact_potential_eV": 0.01}, "definitions": {"work_of_separation_J_per_m2": "The energy to part the interface into two relaxed slabs, with the film still strained.", "shortest_distance_across_A": "The shortest distance between an atom of the substrate and one of the film.", "contact_potential_eV": "The film's work function less the substrate's, on the bare faces that join.", "standard_errors": "Rough allowances for tied endings, a field in a slab, charge in r²SCAN's bands or a semimetal's gap on the k-mesh. They aren't statistical, and leave out the method's own error."}, "search": ["the learned potential PET-MAD, with D3's dispersion, relaxed 32 placings of 2 pairs of endings, and has a work of separation of 0.63 J/m² for this one", "CoSn₂ ends, before relaxing and in one cell of its face, in Sn₂, Co₂ at 1.0 Å, Sn₂ at 2.1 Å", "MoTe₂ ends, before relaxing and in one cell of its face, in Te, Te at 0.6 Å, Mo₂ at 2.1 Å"], "other_endings": ["in the same DFT with MoTe₂ ending in another arrangement of the same planes, which ranks 0.02 J/m² behind: contact potential +0.34 eV and work of separation 0.51 J/m², with a bare work function of 4.77 eV for MoTe₂ and Te–Sn nearest across (its joined cell's furthest atom, of Te, moved 0.83 Å)", "another pair of endings ties with the first, in this ranking or in the potential's alone, so its values could have come first"], "bonding": "shortest distance across 2.92 Å (Te–Sn, the film's atom first); contacts within 1.17 times their covalent radii and 0.7 Å of both atoms' shortest: Te–Sn 7.3 per nm² at 2.92–3.23 Å", "structure": {"cell_A": [[0.0, 6.29, 0.0], [-10.831, 0.0, 0.0], [0.0, 0.0, 38.4]], "symbols": "Sn Sn Co Co Sn Sn Sn Sn Co Co Sn Sn Sn Sn Co Co Sn Sn Sn Sn Co Co Sn Sn Sn Sn Co Co Sn Sn Sn Sn Co Co Sn Sn Sn Sn Co Co Sn Sn Sn Sn Co Co Sn Sn Te Te Mo Mo Te Te Te Te Mo Mo Te Te Te Te Mo Mo Te Te Te Te Mo Mo Te Te Te Te Mo Mo Te Te Te Te Mo Mo Te Te", "substrate_atoms": 48, "positions_from_the_learned_potential_A": [[-2.71, 4.79, 6.72], [-5.42, 1.49, 6.71], [-4.07, 3.14, 8.08], [-1.36, 3.14, 8.08], [-2.71, 1.0, 8.59], [-5.42, 5.28, 8.59], [-5.42, 2.02, 9.95], [-2.71, 4.26, 9.94], [-1.35, 6.29, 10.94], [-4.06, 6.29, 10.94], [-0.0, 4.19, 11.97], [-2.71, 2.1, 11.97], [-2.71, 5.24, 13.01], [-5.42, 1.05, 13.01], [-4.06, 3.14, 14.09], [-1.35, 3.14, 14.08], [-2.7, 1.11, 15.03], [-5.42, 5.19, 14.99], [-5.42, 2.1, 16.37], [-2.7, 4.14, 16.36], [-1.35, 0.0, 16.89], [-4.05, 6.27, 16.89], [-0.02, 4.59, 18.16], [-2.72, 1.55, 18.36], [-8.12, 4.79, 6.72], [-0.0, 1.49, 6.71], [-9.48, 3.14, 8.08], [-6.77, 3.14, 8.08], [-8.13, 1.0, 8.59], [-0.0, 5.28, 8.59], [-0.0, 2.02, 9.95], [-8.13, 4.26, 9.94], [-6.77, 6.29, 10.94], [-9.48, 6.29, 10.94], [-5.42, 4.19, 11.97], [-8.12, 2.1, 11.97], [-8.12, 5.24, 13.01], [-10.83, 1.05, 13.01], [-9.48, 3.13, 14.08], [-6.77, 3.14, 14.1], [-8.12, 1.11, 15.04], [-10.82, 5.19, 15.0], [-10.82, 2.13, 16.37], [-8.12, 4.13, 16.41], [-6.77, 6.27, 16.9], [-9.47, 6.29, 16.9], [-5.4, 4.57, 18.14], [-8.09, 1.52, 18.4], [-1.88, 0.77, 31.69], [-0.08, 3.88, 31.12], [-0.08, 1.4, 29.77], [-1.89, 5.42, 29.56], [-1.89, 2.94, 28.25], [-0.09, 6.05, 27.64], [-0.14, 3.35, 24.89], [-1.85, 0.19, 24.33], [-1.87, 2.64, 22.93], [-0.12, 4.94, 22.69], [-0.14, 1.11, 21.25], [-1.9, 4.23, 20.74], [-5.49, 0.77, 31.69], [-3.69, 3.88, 31.12], [-3.69, 1.4, 29.77], [-5.5, 5.42, 29.56], [-5.5, 2.94, 28.25], [-3.7, 6.05, 27.64], [-3.66, 3.29, 24.9], [-5.49, 0.07, 24.17], [-5.31, 2.62, 22.93], [-3.46, 4.96, 22.78], [-3.62, 1.12, 21.4], [-5.51, 4.44, 21.07], [-9.11, 0.77, 31.69], [-7.3, 3.88, 31.12], [-7.3, 1.4, 29.77], [-9.11, 5.42, 29.56], [-9.11, 2.94, 28.25], [-7.31, 6.05, 27.64], [-7.34, 3.17, 24.73], [-9.23, 0.18, 24.3], [-9.37, 2.64, 22.89], [-7.57, 4.95, 22.77], [-7.37, 1.2, 21.56], [-9.14, 4.24, 20.75]], "relaxed_positions_A": [[-2.71, 4.79, 6.72], [-5.42, 1.49, 6.71], [-4.07, 3.14, 8.08], [-1.36, 3.14, 8.08], [-2.71, 1.0, 8.59], [-5.42, 5.28, 8.59], [-5.42, 2.02, 9.95], [-2.71, 4.26, 9.94], [-1.35, 6.29, 10.94], [-4.06, 6.29, 10.94], [0.0, 4.19, 11.97], [-2.71, 2.1, 11.97], [-2.71, 5.24, 13.01], [-5.42, 1.05, 13.01], [-4.06, 3.14, 14.12], [-1.35, 3.14, 14.1], [-2.7, 1.11, 15.05], [-5.42, 5.18, 15.0], [-5.42, 2.07, 16.4], [-2.7, 4.16, 16.33], [-1.36, -0.01, 16.91], [-4.06, 6.26, 16.9], [-0.02, 4.57, 18.15], [-2.75, 1.51, 18.39], [-8.12, 4.79, 6.72], [-0.0, 1.49, 6.71], [-9.48, 3.14, 8.08], [-6.77, 3.14, 8.08], [-8.13, 1.0, 8.59], [-0.0, 5.28, 8.59], [-0.0, 2.02, 9.95], [-8.13, 4.26, 9.94], [-6.77, 6.29, 10.94], [-9.48, 6.29, 10.94], [-5.42, 4.19, 11.97], [-8.12, 2.1, 11.97], [-8.12, 5.24, 13.01], [-10.83, 1.05, 13.01], [-9.47, 3.13, 14.11], [-6.77, 3.13, 14.12], [-8.12, 1.1, 15.06], [-10.82, 5.19, 15.01], [-10.82, 2.09, 16.4], [-8.13, 4.15, 16.37], [-6.77, 6.25, 16.92], [-9.46, 6.27, 16.93], [-5.4, 4.56, 18.15], [-8.06, 1.48, 18.44], [-1.9, 0.75, 31.81], [-0.09, 3.86, 31.23], [-0.09, 1.38, 29.88], [-1.9, 5.4, 29.67], [-1.91, 2.92, 28.37], [-0.1, 6.03, 27.75], [-0.13, 3.33, 24.91], [-1.86, 0.2, 24.35], [-1.86, 2.67, 22.95], [-0.14, 4.95, 22.72], [-0.15, 1.13, 21.32], [-1.89, 4.28, 20.77], [-5.51, 0.75, 31.81], [-3.7, 3.86, 31.23], [-3.7, 1.38, 29.88], [-5.52, 5.4, 29.67], [-5.52, 2.92, 28.37], [-3.71, 6.03, 27.75], [-3.65, 3.29, 24.91], [-5.5, 0.07, 24.17], [-5.31, 2.66, 22.93], [-3.47, 4.95, 22.79], [-3.63, 1.13, 21.43], [-5.52, 4.46, 21.07], [-9.12, 0.75, 31.81], [-7.31, 3.86, 31.23], [-7.31, 1.38, 29.88], [-9.13, 5.4, 29.67], [-9.13, 2.92, 28.37], [-7.32, 6.03, 27.75], [-7.35, 3.19, 24.73], [-9.21, 0.2, 24.3], [-9.36, 2.67, 22.91], [-7.58, 4.96, 22.77], [-7.38, 1.23, 21.52], [-9.19, 4.29, 20.78]], "largest_force_eV_per_A": 0.075}, "notes_on_the_results": {"warnings": ["MoTe₂ has few states at its Fermi level, which its faces, strain or doping can therefore move, and it's calculated without spin–orbit coupling."]}, "run_times": ["structure search with the learned potential PET-MAD and D3 (84 atoms): 115 s on 16 vCPUs (Intel Xeon).", "r²SCAN+rVV10 relaxation of a slab in our DFT code, 5 runs (36 to 84 atoms): 48 to 416 s each on 16 vCPUs (AMD EPYC).", "r²SCAN+rVV10 single point of a slab in our DFT code, 2 runs (84 atoms): 278 to 313 s each on 60 vCPUs (Intel Xeon).", "r²SCAN+rVV10 single point of a slab in our DFT code, 3 runs (36 to 48 atoms): 66 to 152 s each on 16 vCPUs (AMD EPYC)."]}